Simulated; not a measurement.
{"formula": "CsNb4Br11", "space_group": "Pmma", "property": "orbital make-up of the electronic states", "method": {"name": "r²SCAN+rVV10, with Löwdin's projections of the states", "program": "our DFT code", "known_error": "In our tests on 61 crystals, our DFT code and VASP agreed within 0.05 eV on a centre and 1 point on a share nine times in ten, but another choice of orbitals often changes a share by 10 to 60% of itself, and typically moves a centre by 0.1 eV, or by 0.3 for an early metal's d and 0.7 for a metal's p."}, "notes": ["Our DFT code projects the states on free atoms' orbitals, made orthogonal by Löwdin's method, and our own script averages over energy, so counts and shares are approximate.", "A shell's centre is the mean energy of the middle 80% of its filled states, over all its element's atoms, and its marks are the means around their 10% and 90% points. Its count includes its share of the bonds, so a formally empty shell has one too.", "Energies are from the valence-band top, and states are counted down to −17 eV. A shell may have gaps between its marks, so its centre is a mean and needn't be a level. Weight in a distant band can pull a mark far out, and the centre too.", "The shares of the highest filled and the lowest empty state are means over any states that are degenerate with them. Those within 0.3 eV can differ, since a flatter band nearby can outweigh that state.", "The rest of the states lies in shells that aren't named, such as most elements' outer s, or in no orbital, as between the atoms. Most metals' empty p shells aren't projected on, so their neighbours' counts and shares take in part of that weight.", "The empty d shell of Cs isn't projected on, so the other atoms' shares take in part of that weight.", "These states are calculated without spin–orbit coupling, which would split Br 4p and Cs 5p."], "caution": "The crystal's structure or ground state is in some doubt; see the notes after the results.", "structure": {"cell": {"a": 16.961, "b": 7.289, "c": 7.014}, "sites": [["Cs", "2e", 0.25, 0, 0.4954], ["Nb", "4g", 0, 0.2934, 0], ["Nb", "4j", 0.1388, 0.5, 0.8787], ["Br", "2f", 0.25, 0.5, 0.584], ["Br", "4i", 0.0849, 0, 0.1379], ["Br", "4j", 0.0873, 0.5, 0.2224], ["Br", "4k", 0.25, 0.2623, 0.0137], ["Br", "8l", 0.0778, 0.245, 0.6777]], "relaxed_in": "r²SCAN+rVV10", "starting_structure": "a measured one from the Crystallography Open Database"}, "values": {"filled_shells": {"Cs 5p": {"electrons_per_atom": 6.0, "centre_eV": -8.88, "lower_mark_eV": -8.9, "upper_mark_eV": -8.6}, "Nb 4d": {"electrons_per_atom": 4.0, "centre_eV": -2.81, "lower_mark_eV": -7.4, "upper_mark_eV": -0.3}, "Br 4p": {"electrons_per_atom": 5.3, "centre_eV": -4.21, "lower_mark_eV": -6.0, "upper_mark_eV": -2.6}}, "shares_within_0.3_eV_of_the_valence_band_top_percent": {"Nb 4d": 81, "Br 4p": 16, "the rest": 4}, "shares_within_0.3_eV_of_the_conduction_band_bottom_percent": {"Nb 4d": 81, "Br 4p": 16, "the rest": 3}, "shares_of_the_highest_filled_state_percent": {"Nb 4d": 82, "Br 4p": 14, "the rest": 4}, "shares_of_the_lowest_empty_state_percent": {"Nb 4d": 86, "Br 4p": 11, "the rest": 3}}, "ground_state": {"method": "r²SCAN+rVV10", "program": "our DFT code", "energy_above_hull_meV_per_atom": 0, "magnetic_order": "none"}, "notes_on_the_results": {"notes": ["The highest energy at which Cs 5p holds most of the states is −8.79 eV, and the next band begins 2.25 eV above that.", "The remaining notes are on the crystal's structure and ground state.", "In r²SCAN+rVV10, a gap as narrow as this crystal's is often half the real one, or less."]}, "run_times": {"this_property": ["Our DFT code, r²SCAN+rVV10 single point with density of states (32 atoms, 48 k-points, 256-point k-mesh for the density of states): 1.7 min on 16 vCPUs (AMD EPYC)."]}}